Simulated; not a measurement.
{"material": "VSi₂ on BAs(001)", "family": "semiconductors under one contact", "design": {"semiconductor": "BAs", "face": "(001)", "contact": "VSi2"}, "name": "VSi₂ on BAs(001)", "semiconductor": "BAs", "semiconductor_face": "(001)", "contact": "VSi2", "contact_structure": "CrSi₂ type", "contact_space_group": "P6_222", "spin": "none, so any magnetic order is left out", "terminating_element": null, "segregated_element": null, "method": "Periodic cells of alternating semiconductor and contact, each with two interfaces and its own orientation of the contact, which takes the strain. The learned potential PET-MAD chose each cell's endings and arrangement. Our DFT code then relaxed all but the semiconductor's middle in r²SCAN (PAW, 480 eV). A barrier joins r²SCAN's Fermi level to the bulk's HSE06 band edges through the electrostatic potential in that middle, with spin–orbit coupling in the valence edge. It and the interface energy are means of the cell's two interfaces. The interface energy is against the bulk semiconductor and the strained contact, whose strain energy is the learned potential's, at the chemical potentials given, which are in the middle of any range that is left free, and against the pure element for any added atoms. That with no reservoir has each cell at the potentials that favour it least, of those that the two crystals allow. A relaxation has settled once its forces are under 0.12 eV/Å and the next step promises under 0.03 eV, or once they are under 0.35 eV/Å and two steps have gained under 0.03 eV.", "check_against_measurements": {"summary": "The calculated electron barriers were compared with 84 published values, for cleanly laid metals and a few silicides on 16 semiconductors, and their difference between two semiconductors under one contact was 0.42 eV off (root mean square), or 0.38 eV without two partly finished cases. Diamond, SiC, GaN and ZnO were then set aside, as their barriers had been 0.6 to 1.2 eV off in separate checks of changing the contact, and on the other eleven it was 0.30 eV off, against 0.58 eV for predicting none, with barriers that were 0.16 eV too low on average, and nearly 0.4 eV on ZnS, ZnTe and CdTe. The difference between two contacts on one III–V crystal was worse than predicting none, and so was that between two nitrides or other such compounds on Si or Ge. On Ge, counting a later comparison, six of the seven contacts that were calculated under 0.35 eV measure 0.49 to 0.60. The ordered alloys, InAs, GaSb, AlSb, AlP, BP, BAs, BeTe, CdSe, the polar faces of CdS, compound contacts on any of these but Si and Ge, hole barriers, interface energies and the effect of changing the face are unchecked.", "properties": {"electron barrier": {"bar": "missed, with an error in a change of 0.42 eV, against a bar of 0.40 and 1.50 for predicting no change, once two partly finished cases are counted", "least_change_taken_as_resolved": "0.45 eV"}}, "failed": {"a barrier's change between two contacts on one III–V crystal": "an error in a change of 0.22 eV, against a bar of 0.40 and 0.17 for predicting no change", "a barrier's change between two nitrides or other such compounds on Si or Ge": "an error in a change of 0.36 eV, against a bar of 0.40 and 0.26 for predicting no change"}}, "notes": ["arsenic's chemical potential is against its layers as r²SCAN relaxed them, which lie much further apart than in grey arsenic", "every interface is clean and at 0 K; the search lets the outer 3 to 4 Å of each crystal mix, which for a reactive metal can take up most or all of the contact, as that may be only 11 Å thick", "the search is short and can miss the lowest arrangement, and the barriers have no image lowering or band bending", "the k-mesh is shifted to leave out the zone's centre, so states at a band's very edge aren't sampled; a negative barrier means that the Fermi level lies in the band, and its size is rough", "VASP supplied the band edges' small steps from the k-mesh to the true extrema, and the spin–orbit shift"], "caution": "Some of these results are doubtful; see the notes after them.", "electron_barrier_eV": 1.28, "hole_barrier_eV": 0.49, "hse06_band_gap_eV": 1.76, "interface_energy_J_per_m2": 1.58, "interface_energy_with_no_reservoir_J_per_m2": 2.03, "values_are": "means over the cells", "cells_without_a_result": 0, "barrier_standard_error_eV": 0.1, "barrier_standard_error_is": "from the 0.14 eV by which such a contact's cells usually scatter", "chemical_potentials_against_the_elements_eV": {"B": -0.1, "As": -0.1, "V": -0.7, "Si": -0.35}, "cells": [{"contact_face": "(10-11)", "contact_strains_percent": [5.7, -3.5], "area_angstrom2": 68.7, "formula": "As60B54Si40V24", "electron_barrier_eV": 1.3, "hole_barrier_eV": 0.46, "interface_energy_J_per_m2": 1.4, "k_mesh": [4, 4, 1], "largest_force_eV_per_angstrom": 0.06, "relaxation_settled": true, "thickest_mixed_layer_angstrom": 0.0, "contact_atoms": 64, "contact_atoms_over_3.6_angstrom_from_the_semiconductors": 44, "structure_from_the_learned_potential": {"lattice_angstrom": [[-3.384, 6.769, 0.0], [-6.769, -6.769, 0.0], [2.761, 0.606, 35.705]], "species": ["Si", "Si", "Si", "Si", "Si", "Si", "Si", "Si", "V", "V", "Si", "Si", "V", "V", "Si", "Si", "V", "V", "As", "As", "As", "As", "As", "As", "B", "B", "B", "B", "B", "B", "As", "As", "As", "As", "As", "As", "B", "B", "B", "B", "B", "B", "As", "As", "As", "As", "As", "As", "B", "B", "B", "B", "B", "B", "As", "As", "As", "As", "As", "As", "B", "B", "B", "B", "B", "B", "As", "As", "As", "As", "As", "As", "B", "B", "B", "B", "B", "B", "As", "As", "As", "As", "As", "As", "B", "B", "B", "B", "B", "B", "As", "As", "As", "As", "As", "As", "B", "B", "B", "B", "B", "B", "As", "As", "As", "As", "As", "As", "B", "B", "B", "B", "B", "B", "As", "As", "As", "As", "As", "As", "B", "B", "B", "B", "B", "B", "As", "As", "As", "As", "As", "As", "V", "V", "Si", "Si", "V", "V", "Si", "Si", "V", "V", "Si", "Si", "Si", "Si", "Si", "Si", "Si", "Si", "Si", "Si", "V", "V", "V", "V", "V", "V", "Si", "Si", "Si", "Si", "Si", "Si", "Si", "Si", "Si", "Si", "Si", "Si", "V", "V", "V", "V", "V", "V", "Si", "Si"], "cartesian_positions_angstrom": [[-2.756, -0.65, -15.685], [-6.141, -4.035, -15.685], [-6.748, -1.724, -15.196], [-3.363, 1.66, -15.196], [-5.027, 3.33, -15.097], [-8.411, -0.054, -15.097], [-0.488, 0.563, -14.499], [-3.873, -2.822, -14.499], [-4.539, -0.471, -13.973], [-7.923, -3.855, -13.973], [-2.862, 4.69, -13.937], [-6.247, 1.306, -13.937], [-1.792, -1.598, -13.536], [-5.176, -4.983, -13.536], [-2.364, 0.736, -13.107], [-5.748, -2.649, -13.107], [-7.45, -1.018, -12.988], [-4.065, 2.366, -12.988], [-4.945, 0.26, -11.532], [-8.33, -3.124, -11.531], [-8.572, 0.283, -11.35], [-5.187, 3.667, -11.35], [-1.69, -0.377, -11.197], [-5.075, -3.761, -11.197], [-6.717, 0.059, -10.299], [-3.332, 3.441, -10.299], [-6.8, -3.442, -10.134], [-3.415, -0.057, -10.134], [-0.009, 0.009, -10.105], [-3.394, -3.373, -10.105], [-3.355, 1.716, -9.041], [-6.74, -1.668, -9.043], [-3.336, 5.066, -8.967], [-6.722, 1.684, -8.967], [-3.451, -1.695, -8.911], [-6.835, -5.081, -8.912], [-5.038, 1.7, -7.792], [-8.421, -1.687, -7.792], [-5.075, 5.07, -7.786], [-8.46, 1.686, -7.786], [-5.114, -1.687, -7.747], [-1.728, 1.697, -7.747], [-8.452, -0.001, -6.586], [-5.068, 3.385, -6.585], [-1.703, -0.005, -6.577], [-5.071, 0.011, -6.576], [-5.087, -3.388, -6.578], [-8.456, -3.374, -6.576], [-3.386, -0.007, -5.376], [-3.381, 3.394, -5.382], [-6.768, -6.769, -5.391], [-6.77, -3.392, -5.377], [-6.766, 0.009, -5.383], [-3.384, -3.385, -5.39], [-3.382, 1.695, -4.189], [-3.385, 5.082, -4.187], [-6.769, -5.08, -4.186], [-6.767, -1.69, -4.189], [-6.769, 1.696, -4.187], [-3.384, -1.696, -4.186], [-1.692, -1.692, -2.992], [-1.692, 1.692, -2.992], [-8.461, -1.692, -2.992], [-5.077, -5.077, -2.992], [-5.077, -1.692, -2.992], [-5.077, 1.692, -2.992], [-1.692, 0.0, -1.795], [-8.461, -3.384, -1.795], [-8.461, 0.0, -1.795], [-5.077, -3.384, -1.795], [-5.077, 0.0, -1.795], [-5.077, 3.384, -1.795], [-3.384, 3.384, -0.598], [-6.769, -6.769, -0.598], [-6.769, -3.384, -0.598], [-6.769, 0.0, -0.598], [-3.384, -3.384, -0.598], [-3.384, 0.0, -0.598], [-3.384, 5.077, 0.598], [-6.769, -5.077, 0.598], [-6.769, -1.692, 0.598], [-6.769, 1.692, 0.598], [-3.384, -1.692, 0.598], [-3.384, 1.692, 0.598], [-1.692, 1.692, 1.795], [-8.461, -1.692, 1.795], [-8.461, 1.692, 1.795], [-5.077, -1.692, 1.795], [-5.077, 1.692, 1.795], [-1.692, -1.692, 1.795], [-8.461, -3.384, 2.992], [-8.461, 0.0, 2.992], [-5.077, -3.384, 2.992], [-5.077, 0.0, 2.992], [-5.077, 3.384, 2.992], [-1.692, 0.0, 2.992], [-10.147, 0.001, 4.187], [-6.776, -3.388, 4.182], [-6.77, -0.003, 4.193], [-3.378, -3.384, 4.187], [-3.391, -0.003, 4.182], [-3.386, 3.382, 4.193], [-6.762, -5.074, 5.38], [-6.775, -1.705, 5.383], [-6.771, 1.698, 5.389], [-3.377, -1.689, 5.38], [-3.39, 1.68, 5.383], [-3.387, 5.082, 5.389], [-1.689, 1.654, 6.553], [-5.074, -1.731, 6.552], [-5.085, 1.69, 6.592], [-8.47, -1.694, 6.592], [-1.688, -1.655, 6.596], [-5.072, -5.04, 6.595], [-1.7, 3.315, 7.716], [-5.085, -0.07, 7.716], [-8.475, 0.046, 7.771], [-5.091, 3.43, 7.771], [-1.673, 0.026, 7.846], [-5.058, -3.358, 7.846], [-3.378, 3.37, 8.911], [-6.762, -0.014, 8.911], [-3.447, -0.036, 8.939], [-6.832, -3.421, 8.939], [-10.101, 0.05, 9.105], [-6.717, 3.434, 9.105], [-7.153, -1.697, 9.998], [-3.768, 1.687, 9.999], [-6.486, 1.58, 10.15], [-3.102, 4.964, 10.15], [-3.131, -1.565, 10.337], [-6.516, -4.95, 10.337], [-4.408, -4.072, 11.793], [-1.023, -0.688, 11.793], [-2.659, 1.011, 11.91], [-6.044, -2.373, 11.91], [-8.376, -1.799, 12.347], [-4.992, 1.585, 12.347], [-5.471, 3.9, 12.744], [-8.855, 0.515, 12.744], [-3.867, -1.162, 12.784], [-7.251, -4.547, 12.784], [-6.218, -0.498, 13.304], [-2.833, 2.887, 13.304], [-6.832, 1.732, 13.903], [-3.448, 5.116, 13.903], [-5.119, -3.375, 14.002], [-1.735, 0.01, 14.002], [-7.426, -2.764, 14.496], [-4.041, 0.62, 14.496], [-2.94, -2.115, 14.963], [-6.324, -5.5, 14.963], [-8.012, -0.469, 15.033], [-4.628, 2.915, 15.033], [-5.269, -1.525, 15.594], [-1.885, 1.859, 15.594], [-7.567, 2.472, 16.15], [-4.182, 5.856, 16.15], [-5.828, 0.782, 16.171], [-2.444, 4.166, 16.171], [-6.497, -3.729, 16.694], [-3.113, -0.344, 16.694], [-7.1, -1.417, 17.257], [-3.716, 1.968, 17.257], [-8.8, 0.285, 17.254], [-5.416, 3.669, 17.254], [-4.341, -2.498, 17.821], [-0.957, 0.886, 17.821], [-6.605, 1.556, 18.338], [-3.22, 4.94, 18.338], [-8.298, -3.566, 18.362], [-4.913, -0.181, 18.362], [-5.525, -4.654, 18.921], [-2.141, -1.27, 18.921], [-7.856, -0.629, 19.48], [-4.472, 2.756, 19.48], [-6.114, -2.322, 19.548], [-2.73, 1.063, 19.548]]}, "structure_relaxed_in_r2scan": {"lattice_angstrom": [[-3.384, 6.769, 0.0], [-6.769, -6.769, 0.0], [2.795, 0.672, 35.848]], "species": ["Si", "Si", "Si", "Si", "Si", "Si", "Si", "Si", "V", "V", "Si", "Si", "V", "V", "Si", "Si", "V", "V", "As", "As", "As", "As", "As", "As", "B", "B", "B", "B", "B", "B", "As", "As", "As", "As", "As", "As", "B", "B", "B", "B", "B", "B", "As", "As", "As", "As", "As", "As", "B", "B", "B", "B", "B", "B", "As", "As", "As", "As", "As", "As", "B", "B", "B", "B", "B", "B", "As", "As", "As", "As", "As", "As", "B", "B", "B", "B", "B", "B", "As", "As", "As", "As", "As", "As", "B", "B", "B", "B", "B", "B", "As", "As", "As", "As", "As", "As", "B", "B", "B", "B", "B", "B", "As", "As", "As", "As", "As", "As", "B", "B", "B", "B", "B", "B", "As", "As", "As", "As", "As", "As", "B", "B", "B", "B", "B", "B", "As", "As", "As", "As", "As", "As", "V", "V", "Si", "Si", "V", "V", "Si", "Si", "V", "V", "Si", "Si", "Si", "Si", "Si", "Si", "Si", "Si", "Si", "Si", "V", "V", "V", "V", "V", "V", "Si", "Si", "Si", "Si", "Si", "Si", "Si", "Si", "Si", "Si", "Si", "Si", "V", "V", "V", "V", "V", "V", "Si", "Si"], "cartesian_positions_angstrom": [[-2.858, -0.725, -15.807], [-6.242, -4.109, -15.807], [-6.86, -1.831, -15.268], [-3.476, 1.553, -15.268], [-5.12, 3.245, -15.177], [-8.504, -0.14, -15.177], [-0.598, 0.483, -14.618], [-3.982, -2.901, -14.618], [-4.574, -0.547, -14.004], [-7.958, -3.932, -14.004], [-2.954, 4.624, -14.013], [-6.339, 1.24, -14.013], [-1.901, -1.665, -13.63], [-5.286, -5.049, -13.63], [-2.432, 0.668, -13.146], [-5.816, -2.716, -13.146], [-7.568, -1.095, -13.079], [-4.184, 2.29, -13.079], [-4.947, 0.233, -11.52], [-8.332, -3.151, -11.52], [-8.515, 0.269, -11.32], [-5.13, 3.653, -11.32], [-1.692, -0.366, -11.21], [-5.077, -3.751, -11.21], [-6.698, 0.081, -10.27], [-3.313, 3.466, -10.27], [-6.789, -3.424, -10.138], [-3.405, -0.039, -10.138], [0.007, 0.021, -10.112], [-3.377, -3.364, -10.112], [-3.344, 1.725, -9.03], [-6.729, -1.66, -9.029], [-3.326, 5.085, -8.951], [-6.711, 1.7, -8.951], [-3.439, -1.686, -8.915], [-6.823, -5.07, -8.914], [-5.027, 1.71, -7.78], [-8.412, -1.675, -7.78], [-5.068, 5.081, -7.78], [-8.453, 1.697, -7.78], [-5.1, -1.678, -7.743], [-1.716, 1.707, -7.743], [-8.444, 0.01, -6.578], [-5.06, 3.395, -6.578], [-1.699, 0.004, -6.572], [-5.063, 0.018, -6.571], [-5.083, -3.381, -6.572], [-8.447, -3.367, -6.57], [-3.38, -0.002, -5.371], [-3.375, 3.4, -5.379], [-6.764, -6.764, -5.387], [-6.765, -3.387, -5.371], [-6.759, 0.016, -5.379], [-3.379, -3.38, -5.387], [-3.38, 1.698, -4.187], [-3.383, 5.084, -4.184], [-6.769, -5.077, -4.183], [-6.765, -1.687, -4.187], [-6.767, 1.7, -4.184], [-3.384, -1.692, -4.183], [-1.692, -1.692, -2.992], [-1.692, 1.692, -2.992], [-8.461, -1.692, -2.992], [-5.077, -5.077, -2.992], [-5.077, -1.692, -2.992], [-5.077, 1.692, -2.992], [-1.692, 0.0, -1.795], [-8.461, -3.384, -1.795], [-8.461, 0.0, -1.795], [-5.077, -3.384, -1.795], [-5.077, 0.0, -1.795], [-5.077, 3.384, -1.795], [-3.384, 3.384, -0.598], [-6.769, -6.769, -0.598], [-6.769, -3.384, -0.598], [-6.769, 0.0, -0.598], [-3.384, -3.384, -0.598], [-3.384, 0.0, -0.598], [-3.384, 5.077, 0.598], [-6.769, -5.077, 0.598], [-6.769, -1.692, 0.598], [-6.769, 1.692, 0.598], [-3.384, -1.692, 0.598], [-3.384, 1.692, 0.598], [-1.692, 1.692, 1.795], [-8.461, -1.692, 1.795], [-8.461, 1.692, 1.795], [-5.077, -1.692, 1.795], [-5.077, 1.692, 1.795], [-1.692, -1.692, 1.795], [-8.461, -3.384, 2.992], [-8.461, 0.0, 2.992], [-5.077, -3.384, 2.992], [-5.077, 0.0, 2.992], [-5.077, 3.384, 2.992], [-1.692, 0.0, 2.992], [-10.143, 0.01, 4.183], [-6.772, -3.381, 4.177], [-6.767, 0.006, 4.19], [-3.374, -3.375, 4.183], [-3.388, 0.004, 4.177], [-3.382, 3.39, 4.19], [-6.751, -5.062, 5.374], [-6.765, -1.697, 5.375], [-6.758, 1.71, 5.381], [-3.367, -1.678, 5.374], [-3.38, 1.687, 5.375], [-3.374, 5.094, 5.381], [-1.677, 1.671, 6.544], [-5.061, -1.713, 6.544], [-5.07, 1.703, 6.58], [-8.454, -1.681, 6.58], [-1.673, -1.64, 6.581], [-5.057, -5.024, 6.581], [-1.683, 3.334, 7.714], [-5.068, -0.051, 7.714], [-8.451, 0.062, 7.751], [-5.066, 3.447, 7.751], [-1.656, 0.043, 7.829], [-5.04, -3.341, 7.829], [-3.359, 3.397, 8.909], [-6.744, 0.012, 8.909], [-3.42, -0.016, 8.934], [-6.804, -3.4, 8.934], [-10.067, 0.075, 9.068], [-6.682, 3.459, 9.068], [-7.126, -1.687, 10.0], [-3.742, 1.698, 10.0], [-6.492, 1.644, 10.116], [-3.107, 5.029, 10.116], [-3.135, -1.554, 10.318], [-6.519, -4.939, 10.318], [-4.457, -4.156, 11.864], [-1.072, -0.772, 11.864], [-2.703, 0.973, 11.933], [-6.087, -2.412, 11.933], [-8.416, -1.866, 12.418], [-5.032, 1.518, 12.418], [-5.506, 3.847, 12.786], [-8.891, 0.462, 12.786], [-3.914, -1.174, 12.793], [-7.298, -4.559, 12.793], [-6.256, -0.572, 13.404], [-2.871, 2.812, 13.404], [-6.889, 1.675, 13.96], [-3.504, 5.059, 13.96], [-5.189, -3.445, 14.05], [-1.805, -0.061, 14.05], [-7.465, -2.83, 14.584], [-4.081, 0.555, 14.584], [-2.991, -2.143, 14.99], [-6.375, -5.528, 14.99], [-8.089, -0.535, 15.071], [-4.705, 2.849, 15.071], [-5.327, -1.583, 15.655], [-1.942, 1.801, 15.655], [-7.615, 2.436, 16.205], [-4.231, 5.82, 16.205], [-5.872, 0.744, 16.238], [-2.488, 4.128, 16.238], [-6.548, -3.779, 16.753], [-3.164, -0.394, 16.753], [-7.158, -1.468, 17.316], [-3.774, 1.916, 17.316], [-8.867, 0.242, 17.316], [-5.483, 3.627, 17.316], [-4.411, -2.532, 17.874], [-1.026, 0.852, 17.874], [-6.654, 1.526, 18.397], [-3.269, 4.91, 18.397], [-8.345, -3.598, 18.429], [-4.96, -0.213, 18.429], [-5.59, -4.684, 18.969], [-2.206, -1.3, 18.969], [-7.918, -0.674, 19.555], [-4.534, 2.71, 19.555], [-6.145, -2.347, 19.639], [-2.761, 1.038, 19.639]]}}, {"contact_face": "(10-11)", "contact_strains_percent": [5.7, -3.5], "area_angstrom2": 68.7, "formula": "As54B48Si41V26", "electron_barrier_eV": 1.25, "hole_barrier_eV": 0.51, "interface_energy_J_per_m2": 1.75, "rough_electron_barriers_at_the_semiconductors_upper_and_lower_faces_from_the_field_in_its_middle_eV": [1.15, 1.36], "k_mesh": [4, 4, 1], "largest_force_eV_per_angstrom": 0.089, "relaxation_settled": true, "thickest_mixed_layer_angstrom": 0.0, "contact_atoms": 67, "contact_atoms_over_3.6_angstrom_from_the_semiconductors": 44, "structure_from_the_learned_potential": {"lattice_angstrom": [[3.384, 6.769, 0.0], [-6.769, 6.769, 0.0], [-1.709, -2.247, 33.823]], "species": ["Si", "Si", "Si", "Si", "Si", "Si", "Si", "V", "V", "Si", "V", "V", "Si", "Si", "V", "V", "Si", "As", "As", "As", "As", "As", "As", "B", "B", "B", "B", "B", "B", "As", "As", "As", "As", "As", "As", "B", "B", "B", "B", "B", "B", "As", "As", "As", "As", "As", "As", "B", "B", "B", "B", "B", "B", "As", "As", "As", "As", "As", "As", "B", "B", "B", "B", "B", "B", "As", "As", "As", "As", "As", "As", "B", "B", "B", "B", "B", "B", "As", "As", "As", "As", "As", "As", "B", "B", "B", "B", "B", "B", "As", "As", "As", "As", "As", "As", "B", "B", "B", "B", "B", "B", "As", "As", "As", "As", "As", "As", "B", "B", "B", "B", "B", "B", "As", "As", "As", "As", "As", "As", "V", "V", "V", "V", "Si", "Si", "V", "V", "Si", "Si", "V", "V", "Si", "Si", "Si", "Si", "Si", "Si", "Si", "Si", "Si", "Si", "V", "V", "V", "V", "V", "V", "Si", "Si", "Si", "Si", "Si", "Si", "Si", "Si", "Si", "Si", "Si", "Si", "V", "V", "V", "V", "V", "V", "Si", "Si", "Si", "Si"], "cartesian_positions_angstrom": [[-4.214, 10.12, -13.077], [-0.82, 6.734, -13.048], [-2.551, 11.832, -13.036], [0.841, 8.434, -12.978], [-5.302, 7.378, -12.422], [-2.027, 3.907, -12.251], [2.072, 6.193, -11.839], [0.28, 4.598, -11.835], [-3.039, 8.046, -11.802], [-1.173, 9.618, -11.755], [-0.671, 1.717, -11.429], [-4.176, 5.241, -11.399], [-1.958, 6.004, -10.948], [-5.322, 9.434, -10.945], [-3.343, 10.696, -10.895], [-0.008, 7.352, -10.86], [-6.181, 6.377, -10.378], [0.033, 5.317, -9.18], [-3.292, 8.659, -9.152], [-3.479, 4.603, -9.0], [-0.015, 1.557, -9.002], [0.026, 8.761, -8.891], [-3.424, 11.614, -8.704], [-1.689, 5.047, -7.92], [-5.026, 8.476, -7.898], [-1.693, 8.534, -7.773], [1.605, 5.113, -7.747], [-1.689, 1.711, -7.717], [-1.677, 11.762, -7.662], [-1.717, 6.764, -6.679], [-5.032, 6.779, -6.626], [1.654, 3.374, -6.597], [-1.633, 3.416, -6.58], [1.669, 6.782, -6.558], [-1.702, 10.121, -6.468], [-6.752, 6.777, -5.407], [0.006, 3.383, -5.36], [-0.034, 6.769, -5.405], [-3.353, 3.38, -5.364], [-3.373, 6.774, -5.408], [-3.419, 10.153, -5.357], [0.002, 1.689, -4.187], [-0.0, 5.083, -4.189], [0.002, 8.454, -4.187], [-3.377, 5.085, -4.193], [-3.39, 8.453, -4.186], [-3.387, 11.857, -4.19], [-5.077, 5.077, -2.992], [-5.077, 8.461, -2.992], [1.692, 5.077, -2.992], [-1.692, 1.692, -2.992], [-1.692, 5.077, -2.992], [-1.692, 8.461, -2.992], [-5.077, 6.769, -1.795], [-5.077, 10.154, -1.795], [1.692, 6.769, -1.795], [-1.692, 3.384, -1.795], [-1.692, 6.769, -1.795], [-1.692, 10.154, -1.795], [-3.384, 3.384, -0.598], [-3.384, 6.769, -0.598], [-3.384, 10.154, -0.598], [-6.769, 6.769, -0.598], [0.0, 3.384, -0.598], [0.0, 6.769, -0.598], [-3.384, 5.077, 0.598], [-3.384, 8.461, 0.598], [-3.384, 11.846, 0.598], [0.0, 1.692, 0.598], [0.0, 5.077, 0.598], [0.0, 8.461, 0.598], [-1.692, 1.692, 1.795], [-1.692, 5.077, 1.795], [-1.692, 8.461, 1.795], [-5.077, 5.077, 1.795], [-5.077, 8.461, 1.795], [1.692, 5.077, 1.795], [-1.692, 3.384, 2.992], [-1.692, 6.769, 2.992], [-1.692, 10.154, 2.992], [-5.077, 6.769, 2.992], [-5.077, 10.154, 2.992], [1.692, 6.769, 2.992], [-6.773, 6.768, 4.186], [0.002, 3.383, 4.187], [0.0, 6.766, 4.187], [-3.389, 3.384, 4.186], [-3.382, 6.767, 4.187], [-3.384, 10.151, 4.187], [0.004, 1.69, 5.384], [-0.006, 5.075, 5.382], [0.002, 8.462, 5.381], [-3.381, 5.074, 5.384], [-3.391, 8.46, 5.382], [-3.382, 11.846, 5.381], [-1.7, 8.454, 6.565], [1.684, 5.07, 6.565], [-1.685, 1.709, 6.576], [-5.069, 5.093, 6.576], [-5.079, 8.442, 6.593], [-1.694, 5.057, 6.593], [-1.672, 10.166, 7.722], [1.713, 6.781, 7.722], [-1.721, 6.754, 7.755], [1.663, 3.37, 7.755], [-1.689, 3.376, 7.834], [-5.073, 6.76, 7.834], [-3.377, 10.185, 8.858], [0.007, 6.8, 8.859], [-0.037, 10.142, 8.971], [3.348, 6.757, 8.971], [0.015, 3.373, 9.086], [-3.369, 6.757, 9.086], [-3.414, 11.819, 10.07], [-0.03, 8.435, 10.07], [0.029, 5.211, 10.148], [-3.355, 8.596, 10.147], [-3.478, 4.944, 10.393], [-0.094, 1.559, 10.393], [1.628, 3.487, 11.1], [-1.756, 6.872, 11.101], [1.247, 8.1, 12.048], [-2.137, 11.484, 12.048], [-0.679, 3.272, 12.168], [-4.063, 6.656, 12.168], [0.116, 5.547, 12.588], [-3.267, 8.932, 12.587], [-0.896, 9.348, 12.932], [2.488, 5.964, 12.931], [-6.061, 7.848, 13.004], [-2.676, 4.464, 13.005], [1.435, 3.413, 13.548], [-1.951, 6.798, 13.55], [-3.11, 10.71, 14.227], [0.273, 7.325, 14.228], [-1.435, 2.223, 14.232], [-4.817, 5.608, 14.232], [-4.23, 7.961, 14.723], [-0.848, 4.576, 14.726], [-0.17, 10.22, 15.194], [3.214, 6.834, 15.192], [1.48, 5.138, 15.293], [-1.902, 8.522, 15.297], [-2.972, 5.785, 15.827], [0.412, 2.397, 15.821], [-2.343, 11.469, 16.413], [1.034, 8.086, 16.416], [-4.046, 9.727, 16.432], [-0.663, 6.342, 16.437], [-5.164, 7.016, 16.927], [-1.791, 3.63, 16.938], [0.524, 4.229, 17.497], [-2.857, 7.614, 17.514], [2.229, 5.928, 17.505], [-1.15, 9.319, 17.51], [-3.936, 4.867, 18.078], [-0.552, 1.462, 18.058], [-3.252, 10.499, 18.581], [0.108, 7.117, 18.593], [-1.624, 5.421, 18.613], [-5.015, 8.813, 18.596], [-2.698, 12.815, 19.161], [0.662, 9.422, 19.193], [1.316, 4.964, 19.73], [-2.053, 8.373, 19.739], [-0.387, 3.223, 19.762], [-3.74, 6.636, 19.817], [1.877, 7.301, 20.277], [-1.487, 10.701, 20.298]]}, "structure_relaxed_in_r2scan": {"lattice_angstrom": [[3.384, 6.769, 0.0], [-6.769, 6.769, 0.0], [-1.637, -2.297, 33.915]], "species": ["Si", "Si", "Si", "Si", "Si", "Si", "Si", "V", "V", "Si", "V", "V", "Si", "Si", "V", "V", "Si", "As", "As", "As", "As", "As", "As", "B", "B", "B", "B", "B", "B", "As", "As", "As", "As", "As", "As", "B", "B", "B", "B", "B", "B", "As", "As", "As", "As", "As", "As", "B", "B", "B", "B", "B", "B", "As", "As", "As", "As", "As", "As", "B", "B", "B", "B", "B", "B", "As", "As", "As", "As", "As", "As", "B", "B", "B", "B", "B", "B", "As", "As", "As", "As", "As", "As", "B", "B", "B", "B", "B", "B", "As", "As", "As", "As", "As", "As", "B", "B", "B", "B", "B", "B", "As", "As", "As", "As", "As", "As", "B", "B", "B", "B", "B", "B", "As", "As", "As", "As", "As", "As", "V", "V", "V", "V", "Si", "Si", "V", "V", "Si", "Si", "V", "V", "Si", "Si", "Si", "Si", "Si", "Si", "Si", "Si", "Si", "Si", "V", "V", "V", "V", "V", "V", "Si", "Si", "Si", "Si", "Si", "Si", "Si", "Si", "Si", "Si", "Si", "Si", "V", "V", "V", "V", "V", "V", "Si", "Si", "Si", "Si"], "cartesian_positions_angstrom": [[-4.275, 10.187, -13.106], [-0.918, 6.798, -13.077], [-2.603, 11.893, -13.088], [0.771, 8.493, -13.001], [-5.348, 7.46, -12.443], [-2.082, 3.992, -12.356], [2.044, 6.223, -11.88], [0.189, 4.664, -11.85], [-3.108, 8.12, -11.813], [-1.172, 9.643, -11.762], [-0.72, 1.756, -11.491], [-4.223, 5.274, -11.467], [-2.036, 6.057, -10.945], [-5.392, 9.513, -10.934], [-3.388, 10.762, -10.953], [-0.064, 7.341, -10.88], [-6.197, 6.395, -10.452], [0.014, 5.251, -9.171], [-3.296, 8.66, -9.115], [-3.463, 4.627, -9.001], [-0.003, 1.514, -8.985], [0.047, 8.767, -8.892], [-3.4, 11.594, -8.7], [-1.686, 5.036, -7.908], [-5.013, 8.462, -7.877], [-1.673, 8.531, -7.775], [1.606, 5.089, -7.76], [-1.676, 1.698, -7.721], [-1.656, 11.772, -7.676], [-1.703, 6.759, -6.67], [-5.025, 6.769, -6.608], [1.65, 3.362, -6.586], [-1.632, 3.404, -6.574], [1.676, 6.764, -6.562], [-1.689, 10.124, -6.472], [-6.752, 6.772, -5.405], [0.007, 3.378, -5.352], [-0.023, 6.762, -5.4], [-3.348, 3.377, -5.36], [-3.36, 6.768, -5.401], [-3.412, 10.146, -5.362], [0.002, 1.683, -4.183], [-0.0, 5.079, -4.184], [0.003, 8.45, -4.185], [-3.372, 5.079, -4.188], [-3.388, 8.451, -4.185], [-3.387, 11.851, -4.19], [-5.077, 5.077, -2.992], [-5.077, 8.461, -2.992], [1.692, 5.077, -2.992], [-1.692, 1.692, -2.992], [-1.692, 5.077, -2.992], [-1.692, 8.461, -2.992], [-5.077, 6.769, -1.795], [-5.077, 10.154, -1.795], [1.692, 6.769, -1.795], [-1.692, 3.384, -1.795], [-1.692, 6.769, -1.795], [-1.692, 10.154, -1.795], [-3.384, 3.384, -0.598], [-3.384, 6.769, -0.598], [-3.384, 10.154, -0.598], [-6.769, 6.769, -0.598], [0.0, 3.384, -0.598], [0.0, 6.769, -0.598], [-3.384, 5.077, 0.598], [-3.384, 8.461, 0.598], [-3.384, 11.846, 0.598], [0.0, 1.692, 0.598], [0.0, 5.077, 0.598], [0.0, 8.461, 0.598], [-1.692, 1.692, 1.795], [-1.692, 5.077, 1.795], [-1.692, 8.461, 1.795], [-5.077, 5.077, 1.795], [-5.077, 8.461, 1.795], [1.692, 5.077, 1.795], [-1.692, 3.384, 2.992], [-1.692, 6.769, 2.992], [-1.692, 10.154, 2.992], [-5.077, 6.769, 2.992], [-5.077, 10.154, 2.992], [1.692, 6.769, 2.992], [-6.773, 6.768, 4.183], [0.004, 3.384, 4.184], [0.001, 6.768, 4.184], [-3.388, 3.384, 4.183], [-3.38, 6.768, 4.184], [-3.383, 10.152, 4.184], [0.005, 1.69, 5.376], [-0.003, 5.075, 5.379], [0.005, 8.462, 5.374], [-3.38, 5.075, 5.375], [-3.388, 8.46, 5.379], [-3.38, 11.846, 5.374], [-1.692, 8.456, 6.558], [1.692, 5.071, 6.559], [-1.681, 1.711, 6.567], [-5.066, 5.096, 6.567], [-5.081, 8.445, 6.584], [-1.697, 5.061, 6.584], [-1.664, 10.168, 7.713], [1.72, 6.784, 7.714], [-1.714, 6.754, 7.754], [1.671, 3.369, 7.754], [-1.69, 3.381, 7.824], [-5.075, 6.766, 7.824], [-3.359, 10.17, 8.851], [0.023, 6.785, 8.853], [-0.033, 10.142, 8.97], [3.351, 6.758, 8.971], [0.0, 3.385, 9.073], [-3.385, 6.77, 9.072], [-3.43, 11.81, 10.061], [-0.043, 8.426, 10.062], [0.062, 5.205, 10.16], [-3.321, 8.59, 10.158], [-3.441, 4.988, 10.36], [-0.056, 1.604, 10.36], [1.622, 3.504, 11.198], [-1.763, 6.886, 11.192], [1.235, 8.058, 12.076], [-2.149, 11.442, 12.074], [-0.694, 3.266, 12.178], [-4.074, 6.65, 12.177], [0.108, 5.546, 12.653], [-3.278, 8.932, 12.651], [-0.888, 9.31, 12.954], [2.497, 5.926, 12.953], [-6.068, 7.853, 13.034], [-2.686, 4.471, 13.034], [1.406, 3.385, 13.628], [-1.979, 6.77, 13.626], [-3.122, 10.71, 14.279], [0.259, 7.324, 14.281], [-1.452, 2.241, 14.266], [-4.833, 5.624, 14.265], [-4.244, 7.949, 14.79], [-0.863, 4.565, 14.795], [-0.178, 10.22, 15.234], [3.205, 6.834, 15.233], [1.469, 5.143, 15.328], [-1.914, 8.528, 15.329], [-2.996, 5.792, 15.877], [0.386, 2.408, 15.872], [-2.336, 11.468, 16.448], [1.04, 8.082, 16.449], [-4.052, 9.724, 16.48], [-0.671, 6.339, 16.491], [-5.185, 7.022, 16.986], [-1.809, 3.635, 16.993], [0.505, 4.242, 17.549], [-2.876, 7.629, 17.557], [2.218, 5.946, 17.554], [-1.162, 9.34, 17.553], [-3.941, 4.883, 18.134], [-0.559, 1.476, 18.107], [-3.25, 10.516, 18.622], [0.123, 7.119, 18.645], [-1.631, 5.433, 18.673], [-5.022, 8.826, 18.642], [-2.705, 12.842, 19.209], [0.651, 9.442, 19.238], [1.303, 4.996, 19.804], [-2.055, 8.389, 19.791], [-0.388, 3.225, 19.823], [-3.73, 6.638, 19.886], [1.916, 7.323, 20.31], [-1.491, 10.72, 20.332]]}}], "notes_on_the_results": {"notes": ["in cells 1 and 2 the two interfaces together are rich in the semiconductor's anions, as the search could choose among a face's endings and add atoms; a real contact with fewer to draw on could have another barrier", "the search could add or remove atoms at the chemical potentials given, as if from a reservoir, and the interface energy includes what that gained; had the two crystals been their only source, with pure elements left over, the same cells would give 2.03 J/m², or less if those elements reacted in turn"]}, "run_times": ["structure search with the learned potential PET-MAD, 2 runs (169 to 178 atoms): 1,311 to 1,336 s each on 16 vCPUs (AMD EPYC).", "r²SCAN relaxation in our DFT code, 2 runs (169 to 178 atoms): 183 to 206 s each on 16 vCPUs (AMD EPYC).", "r²SCAN single point in our DFT code (178 atoms): 1,696 s on 16 vCPUs (Intel Xeon).", "r²SCAN single point in our DFT code (169 atoms): 213 s on 16 vCPUs (AMD EPYC)."]}